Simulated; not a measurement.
{"formula": "CaAu2Al4", "space_group": "Pnma", "property": "electric field gradients and quadrupole couplings", "method": {"name": "r²SCAN", "program": "dft", "known_error": "In our tests on 74 crystals, 83 quadrupole couplings of various elements lay typically 10% from the measured ones, and within 25% four times in five, though small ones can be far off."}, "notes": ["Spin–orbit coupling is left out, which can move the gradients at and beside Au. In our tests it moved some heavy elements' by next to nothing, and Bi's in Bi₂Se₃ by over half."], "caution": "Some of these results are doubtful; see the notes after them.", "values": {"sites": null}, "structure": {"cell": {"a": 17.084, "b": 4.308, "c": 7.028}, "sites": [["Ca", "4c", 0.1426, 0.25, 0.0294], ["Au", "4c", 0.215, 0.25, 0.5464], ["Au", "4c", 0.4629, 0.25, 0.7507], ["Al", "4c", 0.0634, 0.25, 0.4701], ["Al", "4c", 0.3104, 0.25, 0.2443], ["Al", "4c", 0.3142, 0.25, 0.8456], ["Al", "4c", 0.4648, 0.25, 0.3663]], "relaxed_in": "r²SCAN", "starting_structure": "a calculated one from the Alexandria database"}, "ground_state": {"method": "r²SCAN", "program": "dft", "energy_above_hull_meV_per_atom": 22, "magnetic_order": "none"}, "notes_on_the_results": {"notes": ["The gradients are for atoms at rest. Vzz is the tensor's principal value of largest size, in 10²¹ V/m², and η its asymmetry. C_Q is the size of eQVzz/h, for ¹⁹⁷Au, which has spin 3/2 and Q = +547 mb (Stone, IAEA, INDC(NDS)-0833, 2021). A site's number counts its element's sites in the structure's order. None is given as a value, since a gradient at Au didn't settle.", "At Au1, Vzz = −10.0 along b and η = 0.81, so ¹⁹⁷Au has C_Q = 133 MHz and its NQR line at 73.3 MHz. A coarser mesh of k-points changes it by 12%.", "The gradient at Au2 didn't settle, since its Vzz of about −3.29 changes by 1.07 on a coarser mesh of k-points.", "By Löwdin's projections, Au1's d orbitals hold 9.51 electrons, and dxy + dx²−y² − (dxz + dyz)/2 − dz² is +0.03, with z along the axis of Vzz. These counts move charge from anions to cations, so they compare only between sites with like neighbours, and to about 0.03 electron. A positive imbalance makes Vzz more positive, but uneven p orbitals, which aren't counted, often outweigh it.", "Vzz at other sites: Ca +2.13, Al1 −1.12, Al2 −1.21 (with η = 0.98, so of unsure sign), Al3 −1.19, Al4 +1.52 (with η = 0.83, so of unsure sign).", "At another element's site that isn't called unsure, a coarser mesh of k-points may change the gradient by up to a quarter, or by 0.04 × 10²¹ V/m² where it is small."]}, "run_times": {"this_property": ["r²SCAN single point with electric field gradients, 2 runs (28 atoms, 800 eV cutoff): 36 s (100 k-points) and 79 s (192 k-points) on 16 vCPUs (AMD EPYC).", "r²SCAN single point (28 atoms, 160 k-points): 23 s on 16 vCPUs (AMD EPYC).", "Together these used 37 vCPU-minutes."]}}